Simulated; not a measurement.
{"material": "amorphous SiO₂/largely crystalline HfO₂ with an oxide layer of 50% Al and 50% Sn", "family": "dipole layers between amorphous silica and largely crystalline hafnia", "design": {"dopant": "Al", "codopant": "Sn", "share": 50}, "added_cations_1e14_per_cm2": {"Al": 3.63, "Sn": 3.63}, "method": "Learned potentials made this structure. NEP89 quenched the two films, and PET-MAD relaxed them, and then, with every mass set to 25 u, melted the middle of the stack at 5000 K, held it at 3200 K for 4.5 ps, cooled it to 1400 K in 9 ps and then to 100 K, and relaxed it. r²SCAN at 500 eV (PAW, Γ point, dipole correction) then relaxed it for up to 12 steps, towards 0.12 eV/Å. Atoms tagged 0 stayed where the potentials put them, and those tagged 2 moved as one body. The undoped stacks' and crystalline oxides' values were calculated beforehand in the DFT code, with the same PAW files. A threshold shift is the vacuum step of a blank, which is the same stack with a layer of HfO₂, less this stack's.", "check_against_measurements": "This method missed its check: for six elements, differences between mean shifts were 0.32 V off, where 0.25 was allowed and predicting no change gives 0.44. That supports a large change's direction, and not its size. The other quantities are unchecked. Measured with Al alone, in other stacks: +40 mV for each 10¹⁴/cm² (Suarez-Segovia et al., IEEE Electron Device Letters), and +0.12 V for 0.56 nm of its oxide (Zheng et al., IEEE Transactions on Electron Devices, 2022). No measured shift was compared for Sn.", "limits": "There is no silicon channel, gate metal or fixed charge, and the layer was put at the interface by hand. The potentials have no explicit long-range electrostatics. PET-MAD's energies favour large dipoles more than r²SCAN's do, so it probably exaggerates differences between layers. The slab's free faces can set its gap. The melt's height is fixed by an assumed volume for each oxide, which the added thickness mostly repeats.", "note": "This is one small glass. Its step scatters from glass to glass by 0.6 to 1.2 V, depending on the layer, so only the mean of many is a prediction. A state's shares are as the DFT code divides it among the atoms, and another division would give other shares.", "zero_of_the_shifts": "The blank only adds HfO₂ to HfO₂, which should shift nothing, yet its vacuum step lies 0.26 ± 0.05 V from that of the stack with no layer, for an unknown cause. So the zero of these shifts is unsure by about that much, and those from the blank were mostly more negative than the measured ones.", "threshold_shift_of_all_cells_V": {"mean": 0.034, "standard_error": 0.079, "cells": 118, "mean_from_the_stack_with_no_layer": 0.298}, "r2SCAN": {"vacuum_step_hafnia_less_silica_eV": -2.131, "slab_gap_eV": 2.88, "highest_filled_state_shares": {"Si": 0.03, "O": 0.96, "Hf": 0.0, "Sn": 0.0, "Al": 0.01}, "lowest_empty_state_shares": {"Si": 0.01, "O": 0.57, "Hf": 0.03, "Sn": 0.35, "Al": 0.03}, "threshold_shift_V": 0.336, "largest_force_left_eV_per_angstrom": 0.062, "dopants": {"Al": {"effective_coordination_number": 4.35, "oxygen_bond_angstrom": 1.806, "share_of_its_oxygens_on_Si": 0.24, "share_of_its_oxygens_on_Hf": 0.65}, "Sn": {"effective_coordination_number": 4.78, "oxygen_bond_angstrom": 2.014, "share_of_its_oxygens_on_Si": 0.24, "share_of_its_oxygens_on_Hf": 0.59}}, "Si_O_Si_bridges": 43, "oxygens_on_one_Si": 10, "O_O_bonds": 0}, "structure_from_the_learned_potentials": {"cell_angstrom": [10.5, 10.5, 29.0], "elements": "Si O O Si O O Si O O O O O O O O O O O Si Si O Si O O O O Si Si O O Si O O Si Si O Si O Si Si O O O O Si Si O O O O O O O Si Si O O O Si Si Si O O Si O O O Si O O O Si O O O O Hf O O O O Hf O O O O Hf O O O O O O Hf O Hf O O Hf O O O O Hf Hf Hf Hf Hf O Hf Hf Hf Hf O Hf Hf Hf O Hf O O O O Hf O Hf O O O O O O O O O O Hf O O Hf O Hf O O Sn O O O Sn O Al O O Al O Al Sn O O Al O O O Sn O O", "tags": "0010011010001101100100001001101110110010011110000110110111001001011101011112112111121122221212222122122211212111212211221112211122121222112221121111111111111111111111", "positions_angstrom": [[9.808, 4.388, 6.263], [6.827, 3.411, 8.057], [9.832, 6.804, 12.349], [0.954, 9.727, 6.71], [6.502, 7.398, 5.714], [4.839, 6.787, 10.19], [2.979, 4.494, 9.443], [2.878, 5.903, 8.619], [8.622, 7.487, 10.058], [0.759, 0.532, 5.725], [5.803, 4.938, 6.266], [9.678, 7.114, 7.718], [4.92, 5.997, 12.764], [2.797, 2.001, 11.812], [9.866, 4.404, 7.878], [3.021, 8.385, 9.356], [9.533, 9.736, 12.325], [4.779, 7.23, 7.551], [6.358, 0.833, 6.698], [8.897, 0.506, 11.47], [8.28, 4.0, 5.869], [10.03, 7.358, 6.155], [0.396, 3.266, 5.77], [7.738, 0.859, 7.597], [6.099, 4.507, 10.572], [0.888, 8.255, 6.029], [6.811, 3.658, 6.46], [10.049, 7.099, 10.778], [2.294, 9.966, 11.361], [4.859, 0.7, 7.414], [0.059, 4.38, 9.335], [2.817, 7.345, 11.756], [5.549, 2.635, 12.754], [3.263, 0.778, 7.849], [5.816, 3.473, 9.298], [3.258, 4.852, 11.018], [3.914, 7.117, 8.894], [10.159, 9.804, 7.732], [6.448, 3.216, 11.536], [6.037, 6.415, 6.91], [4.265, 3.652, 8.876], [0.188, 5.835, 10.008], [6.216, 2.195, 10.244], [1.561, 3.753, 9.251], [3.996, 6.246, 11.48], [0.844, 1.93, 6.575], [7.196, 6.24, 8.068], [6.655, 10.052, 5.717], [10.175, 5.834, 5.588], [10.072, 4.326, 13.087], [9.653, 3.583, 10.403], [2.39, 1.992, 7.138], [0.614, 8.27, 10.54], [3.384, 0.64, 11.086], [7.415, 8.677, 6.112], [7.39, 0.618, 11.964], [9.752, 1.759, 12.141], [3.334, 0.911, 9.467], [9.21, 0.554, 8.244], [8.287, 7.394, 8.486], [9.404, 3.336, 11.986], [6.299, 2.237, 5.854], [8.869, 8.301, 5.467], [2.192, 8.486, 10.766], [10.222, 1.77, 7.775], [5.881, 5.551, 15.202], [7.831, 3.526, 12.267], [4.537, 5.641, 14.312], [7.6, 8.695, 7.754], [9.084, 0.422, 9.864], [2.43, 9.941, 7.378], [9.905, 5.879, 13.688], [6.451, 5.214, 19.879], [0.725, 3.06, 18.4], [4.279, 7.999, 18.486], [6.293, 8.878, 23.522], [7.294, 6.633, 16.03], [2.677, 9.506, 15.984], [2.795, 8.881, 23.524], [9.814, 0.519, 19.81], [9.733, 5.21, 19.78], [6.269, 9.056, 18.105], [7.425, 0.375, 14.583], [4.54, 6.476, 21.519], [2.276, 1.71, 14.942], [5.667, 8.04, 16.344], [4.538, 2.478, 23.095], [9.791, 6.44, 23.48], [1.041, 9.2, 21.71], [2.791, 3.626, 23.533], [6.455, 2.882, 16.469], [6.289, 1.185, 23.466], [10.264, 9.109, 15.541], [2.792, 10.315, 21.99], [1.034, 1.23, 21.51], [6.293, 10.316, 21.993], [4.537, 1.225, 21.51], [2.73, 0.057, 19.826], [9.793, 10.32, 21.996], [9.793, 8.883, 23.528], [4.722, 4.816, 18.079], [4.542, 9.198, 21.704], [8.042, 1.229, 21.514], [4.543, 7.732, 23.1], [2.82, 4.021, 18.129], [3.564, 7.77, 16.594], [1.039, 2.478, 23.1], [0.834, 6.77, 19.166], [6.286, 3.627, 23.523], [1.178, 1.32, 19.446], [8.164, 6.727, 19.348], [7.921, 1.219, 19.421], [8.044, 7.732, 23.101], [6.28, 10.418, 19.83], [6.29, 5.066, 21.999], [2.79, 5.067, 22.006], [4.385, 1.234, 19.302], [1.401, 8.219, 17.878], [1.042, 7.734, 23.105], [9.79, 1.187, 23.471], [1.014, 0.616, 17.413], [2.597, 6.082, 17.218], [9.438, 3.253, 16.554], [9.792, 5.07, 22.007], [8.045, 6.478, 21.518], [0.723, 2.28, 16.241], [6.406, 7.709, 19.637], [7.78, 5.404, 17.609], [8.042, 3.952, 21.713], [8.046, 9.201, 21.708], [1.788, 3.952, 16.282], [2.792, 6.439, 23.476], [3.599, 2.212, 17.424], [2.787, 1.185, 23.461], [1.041, 3.953, 21.718], [6.295, 6.436, 23.471], [3.762, 0.724, 16.063], [9.798, 1.372, 15.064], [4.537, 3.949, 21.708], [8.04, 2.48, 23.1], [9.789, 3.629, 23.532], [4.719, 6.371, 19.485], [0.081, 5.664, 17.551], [1.038, 6.481, 21.522], [7.982, 1.751, 16.058], [2.885, 2.657, 19.709], [4.783, 0.989, 14.399], [8.39, 3.067, 18.838], [9.318, 10.139, 14.212], [8.6, 6.285, 14.594], [5.969, 0.784, 12.959], [4.839, 0.014, 17.616], [3.697, 4.254, 14.331], [9.704, 4.155, 18.2], [4.738, 0.202, 11.826], [1.226, 5.61, 16.168], [6.538, 3.889, 18.209], [3.604, 6.829, 14.872], [0.683, 6.101, 14.632], [0.985, 9.452, 16.733], [7.907, 7.935, 17.575], [7.752, 0.383, 17.577], [9.78, 7.82, 19.638], [3.576, 2.516, 13.511], [2.731, 5.523, 19.768], [6.025, 2.384, 19.386]]}, "structure_after_r2SCAN": {"cell_angstrom": [10.5, 10.5, 29.0], "elements": "Si O O Si O O Si O O O O O O O O O O O Si Si O Si O O O O Si Si O O Si O O Si Si O Si O Si Si O O O O Si Si O O O O O O O Si Si O O O Si Si Si O O Si O O O Si O O O Si O O O O Hf O O O O Hf O O O O Hf O O O O O O Hf O Hf O O Hf O O O O Hf Hf Hf Hf Hf O Hf Hf Hf Hf O Hf Hf Hf O Hf O O O O Hf O Hf O O O O O O O O O O Hf O O Hf O Hf O O Sn O O O Sn O Al O O Al O Al Sn O O Al O O O Sn O O", "tags": "0010011010001101100100001001101110110010011110000110110111001001011101011112112111121122221212222122122211212111212211221112211122121222112221121111111111111111111111", "positions_angstrom": [[9.808, 4.388, 6.263], [6.827, 3.411, 8.057], [9.79, 6.766, 12.345], [0.954, 9.727, 6.71], [6.502, 7.398, 5.714], [4.829, 6.726, 10.188], [2.964, 4.479, 9.416], [2.878, 5.903, 8.619], [8.612, 7.466, 10.059], [0.759, 0.532, 5.725], [5.803, 4.938, 6.266], [9.678, 7.114, 7.718], [4.874, 5.854, 12.749], [2.836, 1.917, 11.744], [9.866, 4.404, 7.878], [3.043, 8.385, 9.373], [9.475, 9.569, 12.198], [4.779, 7.23, 7.551], [6.358, 0.833, 6.698], [8.899, 0.418, 11.433], [8.28, 4.0, 5.869], [10.03, 7.358, 6.155], [0.396, 3.266, 5.77], [7.738, 0.859, 7.597], [6.088, 4.376, 10.63], [0.888, 8.255, 6.029], [6.811, 3.658, 6.46], [10.029, 7.046, 10.771], [2.256, 9.914, 11.362], [4.859, 0.7, 7.414], [0.046, 4.317, 9.325], [2.831, 7.313, 11.766], [5.547, 2.428, 12.771], [3.263, 0.778, 7.849], [5.807, 3.421, 9.3], [3.2, 4.816, 10.996], [3.914, 7.117, 8.894], [10.159, 9.804, 7.732], [6.418, 3.024, 11.527], [6.037, 6.415, 6.91], [4.265, 3.652, 8.876], [0.138, 5.747, 10.05], [6.143, 2.079, 10.188], [1.556, 3.724, 9.217], [3.97, 6.178, 11.466], [0.844, 1.93, 6.575], [7.196, 6.24, 8.068], [6.655, 10.052, 5.717], [10.175, 5.834, 5.588], [10.037, 4.222, 12.979], [9.63, 3.458, 10.334], [2.39, 1.992, 7.138], [0.626, 8.18, 10.514], [3.386, 0.537, 11.041], [7.415, 8.677, 6.112], [7.393, 0.557, 11.929], [9.797, 1.637, 12.085], [3.33, 0.864, 9.453], [9.21, 0.554, 8.244], [8.287, 7.394, 8.486], [9.389, 3.195, 11.908], [6.299, 2.237, 5.854], [8.869, 8.301, 5.467], [2.188, 8.434, 10.768], [10.222, 1.77, 7.775], [5.736, 5.188, 15.139], [7.82, 3.318, 12.228], [4.415, 5.374, 14.236], [7.6, 8.695, 7.754], [9.07, 0.373, 9.838], [2.43, 9.941, 7.378], [9.818, 5.742, 13.604], [6.257, 4.773, 19.697], [0.527, 2.634, 18.214], [4.065, 7.596, 18.383], [6.098, 8.425, 23.33], [7.142, 6.309, 15.904], [2.437, 9.132, 15.789], [2.6, 8.428, 23.332], [9.613, 0.087, 19.616], [9.547, 4.772, 19.604], [6.056, 8.639, 17.968], [7.188, -0.041, 14.437], [4.344, 6.023, 21.328], [2.121, 1.373, 14.769], [5.466, 7.653, 16.237], [4.343, 2.025, 22.904], [9.596, 5.986, 23.289], [0.846, 8.747, 21.519], [2.596, 3.173, 23.341], [6.264, 2.494, 16.269], [6.094, 0.732, 23.275], [9.986, 8.681, 15.404], [2.597, 9.862, 21.798], [0.838, 0.777, 21.319], [6.098, 9.863, 21.802], [4.342, 0.772, 21.318], [2.529, -0.376, 19.63], [9.598, 9.867, 21.805], [9.598, 8.43, 23.336], [4.526, 4.372, 17.906], [4.347, 8.745, 21.513], [7.847, 0.776, 21.322], [4.348, 7.279, 22.908], [2.622, 3.596, 17.961], [3.306, 7.426, 16.512], [0.844, 2.025, 22.909], [0.658, 6.325, 19.003], [6.091, 3.174, 23.332], [0.974, 0.883, 19.252], [7.983, 6.311, 19.186], [7.726, 0.808, 19.234], [7.849, 7.279, 22.909], [6.094, 9.998, 19.648], [6.094, 4.613, 21.808], [2.595, 4.614, 21.814], [4.178, 0.818, 19.122], [1.211, 7.794, 17.654], [0.847, 7.281, 22.914], [9.594, 0.734, 23.279], [0.804, 0.206, 17.213], [2.419, 5.678, 17.127], [9.249, 2.869, 16.36], [9.596, 4.616, 21.815], [7.85, 6.025, 21.327], [0.536, 1.882, 16.046], [6.205, 7.259, 19.47], [7.6, 5.014, 17.444], [7.847, 3.499, 21.522], [7.85, 8.748, 21.516], [1.575, 3.576, 16.114], [2.597, 5.986, 23.285], [3.388, 1.797, 17.253], [2.592, 0.732, 23.27], [0.846, 3.5, 21.527], [6.1, 5.983, 23.279], [3.556, 0.325, 15.895], [9.58, 0.943, 14.915], [4.342, 3.496, 21.516], [7.844, 2.027, 22.909], [9.594, 3.176, 23.341], [4.525, 5.933, 19.303], [-0.102, 5.244, 17.401], [0.842, 6.028, 21.331], [7.798, 1.376, 15.9], [2.677, 2.224, 19.54], [4.683, 0.711, 14.332], [8.197, 2.649, 18.639], [9.074, 9.716, 14.074], [8.452, 6.061, 14.455], [5.953, 0.553, 12.926], [4.609, -0.417, 17.446], [3.518, 4.028, 14.204], [9.516, 3.737, 18.018], [4.734, 0.034, 11.754], [1.067, 5.247, 16.048], [6.349, 3.485, 18.012], [3.437, 6.514, 14.805], [0.557, 5.945, 14.597], [0.759, 9.043, 16.537], [7.735, 7.572, 17.456], [7.556, -0.006, 17.386], [9.616, 7.38, 19.475], [3.551, 2.26, 13.488], [2.536, 5.069, 19.607], [5.828, 1.958, 19.172]]}, "run_times": ["melt and quench of 2 cells with the learned potential PET-MAD, 64 runs (166 atoms): 2,218 to 4,771 s each on 4 vCPUs (AMD EPYC, Intel Xeon).", "r²SCAN relaxation, 128 runs (166 atoms): 93 to 1,556 s each on 16 vCPUs (AMD EPYC, Intel Xeon).", "HSE06 single point, 4 runs (166 atoms): 420 to 564 s each on 16 vCPUs (AMD EPYC)."]}